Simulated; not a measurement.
{"formula": "MgIrGa2", "space_group": "P2_1/c", "property": "barrier to an atom's migration", "of": {"atom": "Mg", "mechanism": "vacancy", "path": "the easiest that leads in all three directions"}, "method": {"name": "r²SCAN in a supercell, on paths from nudged elastic bands in the learned potential PET-MAD", "program": "The DFT code, with UPET 0.3.1 and ASE 3.30 for the paths", "known_error": ""}, "notes": ["The barrier is the least energy, above the lowest form of one isolated vacancy, at which the hops that were found join into one network in three directions. The energy to make the vacancy, its binding to other defects, and zero-point motion are left out.", "The supercell has 64 atoms and repeats every 10.5 Å, with the crystal's lattice held. The supercell is neutral, but its vacancy may pass charge to the crystal's bands, and a real one may be charged.", "The potential's own figures and the size corrections come from structures that the learned potential PET-MAD relaxed and DFT didn't. The potential was trained on r²SCAN.", "Each energy has its own size correction, for the strain between the defect and its periodic copies, which the potential finds in a cell of 320 atoms.", "For such a defect a potential can be much farther from DFT than for a simple ion in a salt.", "The search follows a limited number of forms and hops, and can miss a lower path.", "Fixed settings of the search for hops, unless a run says otherwise: BFGS relaxes the defect's forms to 0.015 eV/Å or for 150 steps, whichever comes first. Each hop is first relaxed halfway along, in up to 5 of the roomiest ways past the atoms in between. Only hops that may bear on a barrier, and a few more, get a band, by one of those ways. Another way gets one only if its middle lies below that band's top, so a lower way can be missed. A band starts with 5 to 9 images between its ends, and has springs of 1 eV/Å² and the improved tangent. FIRE moves it to 0.3 eV/Å or for 25 steps, and then, with its top image climbing and looser limits for the others, to 0.04 eV/Å or for 80 steps. A band that passes a resting place is split there. A top image that hasn't settled is then moved on its own, by BFGS. A hop is given up if its ends relax to other places, if over 0.12 eV/Å is left on its top image, or if an atom jumps over 2.2 Å between images. In a larger cell BFGS relaxes each form and saddle to 0.01 eV/Å or for 110 steps, with a saddle kept from moving along its unstable mode, or along its band if none is found. It counts as lost there if its fastest atom's distance to one of its 4 nearest neighbours changes by over 0.3 Å. Any band still running 120 minutes into the search is stopped, and so is any relaxation at 180 minutes.", "Fixed settings of the denser bands in PET-MAD: up to 12 hops that still have no saddle, and may decide the easiest path or the barrier that was asked for, get such bands from two starts, and keep the lower. Those have 7 to 35 images between their ends, whatever number the run has set, and springs of 5 eV/Å². FIRE moves them whole for up to 250 steps, and only then do their top images climb, by BFGS. They are given up 220 minutes into the search, and in this potential the search's other two limits on time are 180 minutes longer than usual.", "Fixed settings of DFT's correction of a hop: it takes up to 10 quasi-Newton steps, which start from the potential's force constants and move no atom over 0.2 Å. They end once the next is predicted to change the energy by under 0.02 eV, or 0.06 after the last that is allowed, and that change is added. A saddle whose first forces reach 0.15 eV/Å (rms) is also tested by a step off it, if any step is left.", "The values leave out spin–orbit coupling.", "The remaining notes are on the crystal's structure and ground state.", "In an intermetallic compound, boride, carbide or silicide of a transition metal, the gap in r²SCAN can be too wide as well as too narrow."], "caution": "Some of these results are doubtful; see the notes after them.", "values": {"barrier_in_all_three_directions_eV": 2.58, "hops_calculated_in_DFT": [{"between": "two Mg sites", "length_Å": 4.25, "saddle_above_the_lowest_form_eV": 2.58}], "neighbours_of_the_moving_atom": {"at_the_limiting_saddle": "4 Ga at 2.54 to 2.61 Å and 4 Ir at 3.11 to 3.37 Å", "nearest_other_atom_there": "Ga at 3.55 Å", "nearest_Ga_there_had_they_not_moved": "2.07 to 2.29 Å", "nearest_Ga_when_it_is_on_its_lattice_site": "8 at 2.82 to 3.14 Å"}, "size_correction_in_the_barrier_eV": 0.03, "by_the_learned_potential_alone": {"barrier_in_all_three_directions_eV": 2.51, "energies_along_the_limiting_hop_without_size_correction_eV": [0.0, 0.38, 1.27, 2.14, 2.48, 2.06, 1.18, 0.36, 0.0], "limiting_hop_bows_by_Å": 0.0}}, "structure": {"cell": {"a": 5.228, "b": 7.523, "c": 8.189, "beta": 125.07}, "sites": [["Mg", "4e", 0.1939, 0.0487, 0.3057], ["Ir", "4e", 0.2903, 0.1029, 0.6965], ["Ga", "4e", 0.2209, 0.7234, 0.0835], ["Ga", "4e", 0.3731, 0.1359, 0.0324]], "relaxed_in": "r²SCAN", "starting_structure": "a guess, made by putting other elements into another crystal's structure, and relaxing or resizing it with learned potentials"}, "ground_state": {"method": "r²SCAN", "program": "dft", "energy_above_hull_meV_per_atom": 0, "magnetic_order": "none"}, "notes_on_the_results": {"notes": ["The path also needs 2 other kinds of hop, with lower saddles, which this calculation left to the potential.", "The vacancy and the saddle were both started with a spin, and ended with none.", "On the potential's vacancy and saddle, r²SCAN found forces of 0.11 eV/Å (rms). Relaxing them in r²SCAN moved atoms by up to 0.06 Å. That took 1 step for the vacancy and 1 step for the saddle.", "Of 10 candidate hops, the potential has a finished band for 8. With no correction for the cell's size, it has the limiting hop's top at 2.48 eV. The lowest hops that this calculation left to the potential are one of 3.03 Å, with its top at 0.62 eV; one of 4.12 Å, at 1.82 eV; one of 5.23 Å along a, at 2.58 eV. Those with no finished band include one of 5.35 Å, whose roughly relaxed middle lies at 3.67 eV.", "The easiest path, which crosses the crystal in the (1 0 −2) plane, takes 1.92 eV, by a calculation that rests partly on structures which only the potential relaxed.", "In the supercell the potential has 1.82 eV for the saddle that limits its own easiest path, and on the same structures, with no atom moved, a second potential, PET-OMat, has 1.78 eV.", "The remaining notes are on the crystal's structure and ground state.", "Learned potentials relaxed some other structures of this formula and put them higher, and DFT didn't calculate them, so one may still be lower."]}, "run_times": {"this_property": ["The learned potential PET-MAD, relaxations and nudged elastic bands for a vacancy's hops, then single points of the smaller cell in PET-OMat (63 atoms, at least 8 paths, minima and saddles relaxed again with 319 atoms): 87 min on 16 vCPUs (Intel Xeon).", "The learned potential PET-MAD, finite-difference Hessian to precondition DFT's steps, 2 runs (63 atoms): 65 to 68 s each on 4 vCPUs (AMD EPYC).", "r²SCAN single point, 4 runs (63 atoms, 4 k-points, spin-polarised): 27 to 34 s each on 16 vCPUs, summing to 2.0 min.", "Together these used 24 vCPU-hours."]}}